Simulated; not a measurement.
{"property": "capture of carriers at a defect's level", "host": "orthorhombic Si₂N₂O", "formula": "Si2N2O", "space_group": "Cmc2_1", "defect": "a vacancy of Si", "symbol": "v_Si", "level": "(-1/-2)", "method": "Every value is calculated by DFT, and not measured, in our plane-wave PAW DFT code. Each is under its method's name: the screened hybrid HSE06; DD-r²SCAN, which is r²SCAN with a share of 1/ε∞ = 0.311 of unscreened exact exchange; the middle-range hybrid HISS; or plain r²SCAN, whose gap is too narrow. The cell has 160 sites, on r²SCAN's lattice, with one mean-value k-point and smooth cutoffs centred on 510 eV (HSE06 and HISS) and 540 eV (DD-r²SCAN and r²SCAN). Each charge's start came from a search of many sites, shapes and spins in r²SCAN and HSE06, on an earlier build. HSE06 relaxed those starts. To find two states that a downhill path joins, one charge's structure is then given the other charge and relaxed. Each method relaxed both states at those spins, and followed each along the line through the minima, with closed shells kept unpolarised. Lower electronic states were searched for at both minima's structures, and not at the other points. The points take a looser SCF tolerance than the default, which moved a test's energy by under 0.2 meV. Where the carrier leaves its orbital on the defect, the difference of the two curves is extended as a straight line. Levels have Kumagai and Oba's correction (Phys. Rev. B 89, 195205), and count from that method's own band edges. The ions beyond the cell are added, as a second vibration that a point charge displaces, to the relaxation energies, Huang–Rhys factors, light, barriers and cross-sections. Cross-sections follow Alkauskas, Yan and Van de Walle (Phys. Rev. B 90, 075202), on each method's anharmonic curves. All take HSE06's electron–phonon coupling with the bands within 26 meV of the edge, uncorrected for the cell's charge, and a point charge's Sommerfeld factor at HSE06's harmonic mean mass. That analysis is by our own code. There is no spin–orbit coupling, dispersion term, vibrational entropy or narrowing of the gap by vibrations.", "lab_check": {"result": "This kind missed most of the marks that were set before it was compared with measurements. Only its levels passed. The figures are HSE06's, mostly for Si, Ge and GaN, and no gate oxide or silicon nitride was checked.", "levels": "Passed in HSE06 and DD-r²SCAN, and missed in the other two. 55 of 57 were found, and missed by 0.13 eV on average (10% of the gap), and by up to 0.67. DD-r²SCAN's missed by 0.13, HISS's by 0.18 and r²SCAN's by 0.28. Differences within a host missed by 0.14 eV, which is 90% of their mean size, though those over 0.2 eV had the right sign in 93% of pairs. The only three in oxides (Ga₂O₃ and ZnO) were all about 0.4 eV too shallow (34 to 71% of their depth). HSE06's gaps of GaN and AlN are 8% too narrow, and the other hybrids' 5 to 16% too wide. Oxides' gaps may be further off.", "relaxation_energies": "Missed. 20 were too large by 0.17 eV on average (53% of the measured mean), as an offset and not a factor, and the other hybrids' were larger still. In GaN about 0.07 eV of that comes from how the measured ones are defined. Changes within a host were good to 28%, and those over 0.1 eV had the right sign in 96% of pairs. Ten phonon energies were 37% too low, largely as they leave out the ions beyond the cell.", "light": "Missed. All 16 energies were too low, by 0.45 eV on average (17%; DD-r²SCAN's missed by 12% and HISS's by 11%) and by up to 1.3 in ZnO, though changes over 0.2 eV within a host all had the right sign. Ten widths in GaN were within 11% on average, but their order was unreliable.", "cross_sections": "Missed badly. 30 of 44 got a value. The 16 that release under three times their relaxation energy were off by a median factor of 10, and by up to 10⁵. The other 14 were off by a median factor of about 6,000, and by up to 10¹⁰ or more, nearly all too low, as were all 7 at attractive centres.", "barriers": "Missed. The cross-sections' own had a value for only 11, which missed by 0.02 eV on average, or as much as their size. Of the 16 classical barriers on the curves, 8 were under 0.1 eV, and the rest were 0.12 to 2.3 eV. So a high barrier or a small cross-section here doesn't show that the real capture is slow."}, "known_error": "A random sample, of 69 levels of 25 defects, was repeated in HSE06 in a cell about twice as large, at one k-point. In gaps over 2 eV the levels moved by 0.3% of the gap on average, the relaxation energies by 1.5% of their mean and the barriers by 5% of theirs. In narrower gaps those were 1.3%, 7% and 27%, the last mostly in a few cases. Cross-sections typically moved under twofold, but at worst by over 10⁵ (in Ge). By the later, fuller set of those repeats, about one in nine distances between the minima, and one in seven Huang–Rhys factors, moved by 10% or more. Searching 26 crossings in all coordinates changed their barriers by about 20% of their mean, and lowered 5 by over 0.1 eV. In a small cell, VASP's HSE06 repeated 172 sums of the two relaxation energies to 0.3% of their mean in the wider gaps, and to 0.5% in the narrower. In one more it ended in another electronic state, and was 55% higher. A barrier that rests on an extended curve is rough. Searching 61 defects again, with three times the random moves, found a lower state at 7 of their 183 stable charges (4%).", "definitions": "Q is the mass-weighted distance along the straight line from the higher charge's minimum (x = 0) to the lower's (x = 1). A charge's relaxation energy is its energy at the other's structure above its own minimum. Its phonon energy is from the cell's curvature along Q about that minimum, and its Huang–Rhys factor counts the phonons in its relaxation. A barrier on the curves is the least classical energy at which the two states meet, with the carrier at its band's edge. Tunnelling or a crossing off the line can make a real activation energy far lower, and a repulsive centre's field adds to it. Marcus's is (released − λ)²/4λ, for the mean relaxation energy λ, where the two are within twofold. A capture is inverted if it releases more than the final charge's relaxation energy. Light's energies are vertical ones, between the level and that band's edge. They're given where they lie in the gap and both charges keep the carrier on the defect, and don't show that it glows. A width is at half height, for a Gaussian. It takes one vibration along the line for all those in the cell, and so is narrower than they would give wherever soft and stiff ones both take part. A cross-section is for direct capture by many phonons alone, into one final structure, and is the coefficient over √(3kT/m), with the density-of-states mass. It leaves out capture through excited or hydrogen-like states, other vibrations, Auger capture and light, so a real one can be far larger. The carrier is taken to be in its band, though many oxides trap holes by themselves. A host's atom between the sites, with an empty site beside it, has sometimes just swung aside by about 1 Å, with its bonds whole. A small v is a vacancy.", "notes_with_values_in_HSE06_unless_they_name_another_method": ["Some of these results are doubtful; see the notes after them."], "band_gap_eV": {"HSE06": 6.6, "DD-r²SCAN": 8.05, "HISS": 7.43, "r²SCAN": 5.63}, "level_above_valence_band_eV": {"HSE06": 2.19, "DD-r²SCAN": 3.18, "HISS": 2.81, "r²SCAN": 1.6}, "distance_between_the_minima_u½Å": {"HSE06": 1.47, "DD-r²SCAN": 1.41, "HISS": 1.44, "r²SCAN": 1.36}, "longest_move_of_an_atom_Å": {"HSE06": 0.13, "DD-r²SCAN": 0.13, "HISS": 0.13, "r²SCAN": 0.11}, "part_of_each_relaxation_energy_from_ions_beyond_the_cell_eV": 0.24, "states": [{"charge": -1, "net_spin_μB": 1, "structure_in_HSE06": "One Si lies between the sites, with 2 O at 1.64 to 1.68 Å and 2 N at 1.72 to 1.77 Å. One N lies between the sites, with 1 N at 1.52 Å and 2 Si at 1.72 to 1.76 Å. A 4-fold site of Si is empty, 1.31 Å from the Si and 5.17 Å from the N. A 4-fold site of Si is empty, 1.92 Å from the Si and 2.73 Å from the N. A 3-fold site of N is empty, 3.50 Å from the Si and 1.04 Å from the N. Those two atoms are 4.38 Å apart. Of the host's other atoms, these have drawn together: Si–Si from 2.96 to 2.45 Å and Si–N from 3.21 to 1.77 Å. Of the host's other atoms, these have drawn apart: Si–N from 1.72 to 2.61 Å.", "relaxation_energy_eV": {"HSE06": 0.9, "DD-r²SCAN": 1.17, "HISS": 1.19, "r²SCAN": 0.58}, "phonon_energy_meV": {"HSE06": 57, "DD-r²SCAN": 62, "HISS": 61, "r²SCAN": 55}, "Huang_Rhys_factor": {"HSE06": 13.0, "DD-r²SCAN": 17.0, "HISS": 17.0, "r²SCAN": 8.0}}, {"charge": -2, "net_spin_μB": 0, "structure_in_HSE06": "One Si lies between the sites, with 2 O at 1.66 to 1.68 Å and 2 N at 1.73 to 1.76 Å. One N lies between the sites, with 1 N at 1.52 Å and 2 Si at 1.72 to 1.76 Å. A 4-fold site of Si is empty, 1.39 Å from the Si and 5.18 Å from the N. A 4-fold site of Si is empty, 1.84 Å from the Si and 2.73 Å from the N. A 3-fold site of N is empty, 3.44 Å from the Si and 1.05 Å from the N. Those two atoms are 4.34 Å apart. Of the host's other atoms, these have drawn together: Si–Si from 2.96 to 2.44 Å and Si–N from 3.21 to 1.75 Å. Of the host's other atoms, these have drawn apart: Si–N from 1.72 to 2.62 Å.", "relaxation_energy_eV": {"HSE06": 1.16, "DD-r²SCAN": 1.22, "HISS": 1.23, "r²SCAN": 1.08}, "phonon_energy_meV": {"HSE06": 61, "DD-r²SCAN": 66, "HISS": 65, "r²SCAN": 63}, "Huang_Rhys_factor": {"HSE06": 17.0, "DD-r²SCAN": 17.0, "HISS": 17.0, "r²SCAN": 15.0}}], "electron_capture": {"reaction": "v_Si(-1) + e⁻ → v_Si(-2)", "centre": "repulsive", "energy_released_eV": {"HSE06": 4.4, "DD-r²SCAN": 4.87, "HISS": 4.62, "r²SCAN": 4.03}, "barrier_on_the_curves_eV": {"DD-r²SCAN": "over 2.5"}, "Marcus's_barrier_eV": {"HSE06": "over 2.5", "DD-r²SCAN": "over 2.5", "HISS": 2.42, "r²SCAN": "over 2.5"}, "emitted_light_eV": {"HSE06": 3.25, "DD-r²SCAN": 3.65, "HISS": 3.4, "r²SCAN": 2.95}, "its_width_at_0_K_eV": {"HSE06": 0.69, "DD-r²SCAN": 0.72, "HISS": 0.72, "r²SCAN": 0.69}, "absorbed_light_that_frees_the_carrier_eV": {"HSE06": 5.3, "DD-r²SCAN": 6.04, "HISS": 5.81, "r²SCAN": 4.61}, "doubts_on_the_cross_section": "In HSE06 the capture releases over three times its relaxation energy, where one vibration gives far too little, and other routes usually take over.", "direct_multiphonon_cross_section_at_300_K_cm²": {"HSE06": "under 1e-24", "DD-r²SCAN": "under 1e-24", "HISS": "under 1e-24", "r²SCAN": "under 1e-24"}, "in_HSE06": {"coupling_eV_per_u½Å": 0.01, "coupling_taken_at": "v_Si(-1)", "Sommerfeld_factor_at_300_K": 0.00042}}, "hole_capture": {"reaction": "v_Si(-2) + h⁺ → v_Si(-1)", "centre": "attractive", "energy_released_eV": {"HSE06": 2.19, "DD-r²SCAN": 3.18, "HISS": 2.81, "r²SCAN": 1.6}, "barrier_rests_on_an_extended_curve_in": "HSE06, DD-r²SCAN, HISS and r²SCAN", "barrier_on_the_curves_eV": {"HSE06": "0.3 to 1.2, by where the extension begins", "r²SCAN": "0.5 to 0.8, by where the extension begins"}, "Marcus's_barrier_eV": {"HSE06": 0.33, "DD-r²SCAN": 0.83, "HISS": 0.53, "r²SCAN": 0.18}, "emitted_light_eV": {"HSE06": 1.3, "DD-r²SCAN": 2.01, "HISS": 1.62, "r²SCAN": 1.02}, "its_width_at_0_K_eV": {"DD-r²SCAN": 0.69, "HISS": 0.7, "r²SCAN": 0.45}, "absorbed_light_that_frees_the_carrier_eV": {"HSE06": 3.35, "DD-r²SCAN": 4.4, "HISS": 4.03, "r²SCAN": 2.68}, "doubts_on_the_cross_section": "An attractive centre often captures much faster through its hydrogen-like states.", "direct_multiphonon_cross_section_at_300_K_cm²": {"DD-r²SCAN": 1.8e-20, "HISS": 1.4e-18}, "its_range_among_the_hybrids_in_decades": 1.9, "in_HSE06": {"coupling_eV_per_u½Å": 0.0052, "coupling_taken_at": "v_Si(-1)", "Sommerfeld_factor_at_300_K": 82.0}}, "agreement_between_methods": {"the_level_lies": {"in the gap's lower half": "HSE06, DD-r²SCAN, HISS and r²SCAN"}, "the_lower_barrier_on_the_curves_is": {"the hole's": "DD-r²SCAN and HISS"}, "the_electron's_capture_is": {"inverted": "HSE06, DD-r²SCAN, HISS and r²SCAN"}, "the_hole's_capture_is": {"inverted": "HSE06, DD-r²SCAN, HISS and r²SCAN"}, "range_of_λ_among_the_hybrids_as_percent_of_its_mean": 16}, "atoms_in_HSE06": {"orbital_that_takes_the_carrier": "By Löwdin's projections at x = 0.5 and one k-point, which can make like atoms differ, it has 74% on N6 (mostly p), and 1% on the half of the atoms that is furthest from the defect.", "bonds_and_near_distances_that_change_most_Å_from_-1_to_-2": ["O2–N6 3.045 → 2.952", "Si5–N6 1.709 → 1.627", "Si6–N6 1.709 → 1.629", "N6–N3 3.014 → 2.952", "O1–N3 2.847 → 2.792", "N8–Si6 1.739 → 1.780", "O3–Si6 1.626 → 1.661", "Si6–N7 1.732 → 1.765", "Si4–N4 1.769 → 1.736"], "columns": "atom | place at x = 0, in Å from the defect's middle | move to x = 1, in Å | moments at x = 0 and 1, in μB | Bader charges likewise", "nearest_atoms": ["N1 | -0.51 0.06 -2.55 | 0.00 0.00 -0.01 | 0.00 0.00 | -1.57 -1.57", "Si1 | 0.69 -0.20 1.65 | -0.03 0.11 -0.03 | 0.01 0.00 | 3.25 3.25", "N2 | -0.42 -0.59 -3.92 | 0.00 0.00 0.00 | 0.00 0.00 | -1.60 -1.61", "N3 | -0.15 -0.91 0.33 | 0.01 0.00 -0.01 | 0.00 0.00 | -2.35 -2.36", "Si2 | 0.14 -1.05 -1.41 | 0.00 0.01 0.00 | 0.00 0.00 | 3.22 3.22", "O1 | 1.69 -1.20 2.48 | -0.03 0.06 -0.04 | 0.00 0.00 | -1.68 -1.68", "O2 | 1.70 0.82 0.77 | 0.04 0.03 -0.02 | 0.01 0.00 | -1.68 -1.69", "N4 | -0.16 0.63 2.98 | -0.02 0.00 0.03 | 0.02 0.00 | -2.36 -2.37", "Si3 | -1.27 1.65 -2.56 | 0.01 0.01 0.01 | 0.00 0.00 | 3.22 3.22", "N5 | -1.03 -2.30 3.19 | -0.02 -0.01 0.01 | 0.00 0.00 | -2.31 -2.31", "N6 | -1.15 1.90 0.76 | 0.11 -0.04 0.02 | 0.73 0.00 | -1.65 -2.32", "N7 | -0.77 3.10 -1.69 | -0.01 -0.01 0.00 | 0.01 0.00 | -2.37 -2.37", "Si4 | 0.09 0.60 4.73 | -0.02 0.00 -0.01 | 0.00 0.00 | 3.22 3.22", "Si5 | -1.28 1.81 2.46 | -0.01 0.00 -0.08 | 0.06 0.00 | 3.23 3.22", "Si6 | -1.25 3.40 -0.05 | 0.02 -0.11 0.06 | 0.05 0.00 | 3.23 3.21", "N8 | -0.30 4.60 0.77 | 0.00 0.00 0.00 | 0.01 0.00 | -2.38 -2.39", "O3 | -2.82 3.79 0.13 | 0.03 0.05 -0.04 | 0.04 0.00 | -1.67 -1.70"]}, "curves_in_HSE06": {"columns": "x | Q in u½Å | the cell's energy in eV above its own minimum, of v_Si(-1) | of v_Si(-2). Brackets mark a point that the curve leaves out, as one charge's electrons are changing their state there or before it, and a dash one that wasn't obtained.", "points": ["-1.80 | -2.65 | 2.590 | 6.481", "-1.31 | -1.92 | 1.392 | 4.541", "-0.85 | -1.25 | 0.595 | 2.990", "-0.41 | -0.60 | 0.138 | 1.773", "0.00 | 0.00 | 0.000 | 0.914", "0.25 | 0.37 | 0.053 | 0.520", "0.50 | 0.73 | 0.211 | 0.234", "0.75 | 1.10 | 0.458 | 0.059", "1.00 | 1.47 | (0.657) | 0.000", "1.39 | 2.04 | (0.868) | 0.144", "1.79 | 2.63 | – | 0.603", "2.20 | 3.23 | – | 1.402", "2.62 | 3.86 | – | 2.600"]}, "host_crystal": {"primitive_cell_Å": ["0.0000 0.0000 4.8559", "4.4423 2.7505 0.0000", "-4.4423 2.7505 0.0000"], "supercell_matrix": [[-2, 2, 1], [-2, -2, -1], [0, -2, 1]], "nearest_image_Å": 13.5, "means_over_directions_in_r²SCAN": {"optical_permittivity": 3.21, "static_permittivity": 5.98, "mean_longitudinal_optical_phonon_meV": 130}, "masses_of_one_band_and_valley_in_HSE06": {"electron": {"density_of_states": 0.46, "harmonic_mean": 0.46}, "hole": {"density_of_states": 2.3, "harmonic_mean": 2.3}}}, "notes_on_the_results": {"notes_with_values_in_HSE06_unless_they_name_another_method": ["This v_Si(-1) lies 0.17 eV above the lowest that was found at that charge, and so is metastable. The level between the two charges' lowest states is at 2.36 eV from the valence band's edge.", "v_Si(-1) is never the lowest charge (a negative U), by at least 0.25 eV: 0 and -2 are equal at 2.61 eV from the valence band's edge.", "In HSE06 the range of the hole's barrier includes an extension from a point at which two orbitals seem to mix, which tends to be too high.", "In HSE06 the carrier changes its orbital on the defect between the minima. The curves keep to one orbital, so barriers beyond that change are less sure."]}, "run_times": ["HSE06 relaxation and search for lower electronic states in our DFT code, 4 runs (159 atoms): 16 to 35 s each on one H100.", "HSE06 in our DFT code: both charges' relaxations, the points of both curves, and the searches for lower electronic states (159 atoms): 141 s on one H100.", "HSE06 relaxation of the perfect supercell, and band edges in the primitive cell, in our DFT code (160 atoms): 15 s on one H200.", "HSE06 electron–phonon couplings with the band edges in our DFT code (159 atoms): 120 s on one H100.", "DD-r²SCAN in our DFT code: both charges' relaxations, the points of both curves, and the searches for lower electronic states (159 atoms): 221 s on one H100.", "DD-r²SCAN relaxation of the perfect supercell, and band edges in the primitive cell, in our DFT code (160 atoms): 26 s on one H200.", "HISS in our DFT code: both charges' relaxations, the points of both curves, and the searches for lower electronic states (159 atoms): 207 s on one H100.", "HISS relaxation of the perfect supercell, and band edges in the primitive cell, in our DFT code (160 atoms): 36 s on one H200.", "r²SCAN in our DFT code: both charges' relaxations, the points of both curves, and the searches for lower electronic states (159 atoms): 1,054 s on 32 vCPUs (Intel Xeon).", "r²SCAN relaxation of the perfect supercell, and band edges in the primitive cell, in our DFT code (160 atoms): 18 s on 32 vCPUs (AMD EPYC)."]}